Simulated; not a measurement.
{"formula": "In3AsSe2S", "space_group": "Pmn2_1", "property": "electronic permittivity and Born charges", "method": {"name": "HSE06 perturbation theory, with the ions held, on the structure from r²SCAN+rVV10", "program": "dft", "known_error": "In our tests of HSE06 on 19 crystals without moments, the electronic permittivity was typically 2% from the measured one, and at worst 35% too low."}, "notes": ["The structure's stability wasn't tested in HSE06."], "caution": "Some of these results are doubtful; see the notes after them.", "structure": {"cell": {"a": 4.116, "b": 16.499, "c": 5.856}, "sites": [["In", "2a", 0, 0.0679, 0], ["In", "2a", 0, 0.5658, 0.0231], ["In", "2a", 0, 0.8007, 0.0222], ["As", "2a", 0, 0.9323, 0.7688], ["Se", "2a", 0, 0.4264, 0.8072], ["Se", "2a", 0, 0.6832, 0.7476], ["S", "2a", 0, 0.1975, 0.7792]], "relaxed_in": "r²SCAN+rVV10", "starting_structure": "a calculated one, made by putting other elements into a structure from the Materials Project or the Crystallography Open Database and relaxing it with the learned potential PET-OMat"}, "values": {"electronic_permittivity": null, "refractive_index": null, "principal_refractive_indices": null, "birefringence": null, "reflectance_below_the_gap": null, "electronic_polarisability_Å3_per_formula_unit": null, "electronic_permittivity_tensor": null, "born_charges_e": null}, "ground_state": {"method": "r²SCAN+rVV10", "program": "dft", "energy_above_hull_meV_per_atom": 36, "magnetic_order": "none"}, "notes_on_the_results": {"notes": ["The numbers that follow are only as calculated, and are too unsure to count as results. The response to a field didn't converge with the k-points of our usual mesh, and no finer one was run.", "Electronic permittivity ε∞, with the ions held: 6.95 along a, 6.89 along b and 6.69 along c, with a mean of 6.85. Well below the gap and above the vibrations, the mean gives a refractive index of 2.617, and the birefringence is 0.050.", "Born charges in e, as means over directions, with their range over an element's sites: In +2.43 to +2.90, As −2.01, Se −2.02 to −1.69, S −2.45.", "Where the gap without exact exchange is narrow or closed, as it is here, HSE06's electronic permittivity can be far off.", "The remaining notes are on the crystal's structure and ground state.", "In r²SCAN+rVV10, a gap as narrow as this crystal's is often half the real one, or less."]}, "run_times": {"this_property": ["HSE06 single point (14 atoms, 24 k-points): 36 s on 16 vCPUs (AMD EPYC).", "HSE06 DFPT permittivity and Born charges with their ground state (14 atoms, 24 k-points): 19 min on 32 vCPUs (Intel Xeon).", "Together these used 11 vCPU-hours."]}}